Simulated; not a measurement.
{"formula": "MnFe3", "space_group": "Pmm2", "property": "phonon-limited electrical resistivity", "method": {"name": "An attempt at harmonic phonons and their coupling to each spin's electrons by linear response in PBEsol, without spin–orbit coupling, and then at the Boltzmann equation with the spins held as they came out, whose result our own script scales to the converged plasma energies", "program": "dft"}, "notes": ["Its metals are perfectly ordered here, and a real alloy of them may not be. The resistivity is the ordered model's. Scattering by disorder is left out, and can far outweigh the phonons', so the disordered alloy's may be many times higher.", "Magnons and disorder of the spins are left out. They add to the resistivity and mix the two spins' currents, the more so the nearer the ordering temperature is, which isn't calculated here.", "These numbers are for spins that are held in order, which can itself make directions differ. If the real crystal orders only below 300 K, or not at all, then at 300 K its current isn't polarised, and any disordered moments may scatter more than the phonons do.", "It's in PBEsol since we don't run r²SCAN's linear response on magnets.", "The remaining notes are on the crystal's structure and ground state.", "r²SCAN puts the magnetic metals Cr, Fe and Co too low in energy beside many of their compounds, so one that has been made can seem unstable, most of all where that element is among its competing phases.", "r²SCAN can give a metal moments that are too large, or that the real one lacks, and can choose the wrong order."], "caution": "Some of these results are doubtful; see the notes after them.", "structure": {"cell": {"a": 2.486, "b": 4.298, "c": 4.8}, "sites": [["Mn", "1a", 0, 0, 0], ["Fe", "1b", 0, 0.5, 0.2862], ["Fe", "1c", 0.5, 0, 0.5094], ["Fe", "1d", 0.5, 0.5, 0.7824]], "relaxed_in": "r²SCAN", "starting_structure": "a calculated one from the Alexandria database"}, "values": {"resistivity_300K_microohm_cm": null}, "ground_state": {"method": "r²SCAN", "program": "dft", "energy_above_hull_meV_per_atom": 160, "magnetic_order": "ferromagnetic"}, "notes_on_the_results": {"notes": ["Those differ slightly, which adds to the error of any difference between the runs, and can by itself fail a check.", "No value is given. PBEsol loses or turns 99% of its moments, so the response would be of another state than the ground state's. Either state may be the real one.", "PBEsol relaxes it to a rather different crystal. The run's numbers follow all the same. They may be far off.", "The DFT code relaxed the crystal again in PBEsol, starting from the ground state's magnetic order, where its volume is 22.5% smaller, its cell's proportions change by 11% and its atoms move by up to 0.16 Å. The moments within its atoms' spheres are 89% below the ground state's, and its net moment is 0.16 μB per formula unit, against the ground state's 12.12. Linear response gave its harmonic phonons and their coupling to each spin's electrons, on a mesh that stands for a supercell 12 Å wide.", "With the spins held as they came out, the Boltzmann equation gives a perfect crystal 13.6 μΩ cm from phonons at 300 K, as the inverse of its mean conductivity. It is 12.6 along a, 11.2 along b and 19.5 along c. The mean free path, weighted by the current, is 5.11 nm.", "Carriers, in PBEsol: those of the majority spin have a plasma energy of 3.93 eV and 0.45 states per eV per atom, with λ = 0.37 and λ_tr = 0.40. Those of the minority have a plasma energy of 4.35 eV and 0.56 states per eV per atom, with λ = 0.49 and λ_tr = 0.51. λ_tr counts each collision by how much it turns the current.", "By Ziman's formula, each spin's conductivity goes as its plasma energy squared over λ_tr. If only phonons scatter, and no collision flips a spin, the current's spin polarisation is then +3% in the mean over directions, and runs from −7% to +11% with the direction.", "By Drude's formula, the resistivity is scaled from the plasma energies on the Fermi surface's mesh to the converged ones. On half as many points along each axis of that mesh, it differs by up to 1%. For any spin that carries much of the current, the full mesh's density of states is within 3% of the converged one. The phonons' own mesh wasn't refined. The phonons were calculated directly at none of the wavevectors that would double the primitive cell, so an instability there could be missed.", "The remaining notes are on the crystal's structure and ground state.", "Another structure of this formula, one from the Materials Project in space group P4/mmm, lies 81 meV per atom below the crystal."], "on_the_method": {"known_error": "It leaves out magnons and disorder of the spins, and in our tests it gave 0.24 to 0.79 times the measured resistivities of seven magnets that are ordered at 300 K, and Fe's current a polarisation of 21%, against 77% measured in a film (arXiv:2412.20531). Those runs had passed the checks that this one failed."}}, "run_times": {"this_property": ["PBEsol single point (4 atoms, 168 k-points, spin-polarised): 6 s on 4 vCPUs (AMD EPYC).", "PBEsol relaxation (4 atoms, 756 k-points, spin-polarised, 12 steps): 10 min on 4 vCPUs (Intel Xeon).", "PBEsol relaxation (4 atoms, 5,016 k-points, spin-polarised, 5 steps): 5.0 min on 16 vCPUs (Intel Xeon).", "PBEsol relaxation (4 atoms, 924 k-points, 4 steps): 12 s on 4 vCPUs (Intel Xeon).", "PBEsol relaxation (4 atoms, 5,016 k-points, 5 steps): 25 s on 16 vCPUs (Intel Xeon).", "PBEsol DFPT electron–phonon coupling with its ground state and Boltzmann resistivity (4 atoms, 1,215 k-points, 45-point q-mesh, 23,040-point fine k- and q-mesh, spin-polarised): 47 min on 60 vCPUs (Intel Xeon).", "Together these used 49 vCPU-hours."]}}